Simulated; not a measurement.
{"formula": "C14H10N6S4Zn", "space_group": "P2_12_12", "property": "point defect", "of": {"defect": "C vacancy", "site": ["C", "4c", 0.1022, 0.2967, 0.1247]}, "method": {"name": "r²SCAN+rVV10 supercell at one k-point, searched from several starting structures in PBEsol, corrected for its size, and set against HSE06's band edges", "program": "VASP 6.6.1, with our DFT code for the band edges and the permittivity, and pydefect 0.10.1 for the correction"}, "caution": "Some of these results are doubtful; see the notes after them.", "values": {"host_band_gap_eV": 2.63, "stable_charges": [1, 0], "further_charges_may_be_stable": true, "transition_levels": [{"charges": "+1/0", "above_valence_band_eV": 0.48, "below_conduction_band_eV": 2.16}], "formation_energy_with_fermi_level_at_valence_band_top_eV": {"+1": 0.05, "0": 0.53, "-2": 6.23}, "formation_energy_with_fermi_level_in_mid_gap_eV": 0.53, "growth_for_these_energies": {"chemical_potentials_from_elements_at_0_K_eV": {"C": 0.0}, "in_equilibrium_with": ["the phases into which the crystal would decompose, in its place", "elemental C", "solid C₃H₆N₆"]}, "unpaired_electrons": {"+1": 1, "0": 0}, "capture_of_a_carrier": {"charge_before": 1, "captures": "electron", "zero_phonon_line_eV": 2.15, "relaxation_energy_eV": 0.37, "mean_phonon_energy_meV": 115, "huang_rhys_factor": null, "classical_barrier_to_nonradiative_capture_eV": 2.17, "emission_peak_if_radiative_eV": 1.79, "emission_width_at_300_K_eV": 0.49}}, "structure": {"cell": {"a": 12.85, "b": 12.652, "c": 5.391}, "sites": [["Zn", "2a", 0, 0, 0.1842], ["C", "4c", 0.0343, 0.3807, 0.132], ["C", "4c", 0.0365, 0.4551, 0.9413], ["C", "4c", 0.0817, 0.8233, 0.8363], ["C", "4c", 0.1022, 0.2967, 0.1247], ["C", "4c", 0.109, 0.4448, 0.7505], ["C", "4c", 0.17, 0.0547, 0.5684], ["C", "4c", 0.1766, 0.3604, 0.7536], ["N", "4c", 0.047, 0.8834, 0.9802], ["N", "4c", 0.1107, 0.0511, 0.4029], ["N", "4c", 0.1705, 0.2893, 0.9375], ["H", "4c", 0.0225, 0.6151, 0.2801], ["H", "4c", 0.1033, 0.2334, 0.2596], ["H", "4c", 0.1153, 0.5029, 0.6039], ["H", "4c", 0.217, 0.2228, 0.9279], ["H", "4c", 0.2362, 0.3465, 0.6144], ["S", "4c", 0.1294, 0.7381, 0.6433], ["S", "4c", 0.2468, 0.5581, 0.206]], "relaxed_in": "r²SCAN+rVV10", "starting_structure": "a measured one from the Crystallography Open Database"}, "ground_state": {"method": "r²SCAN+rVV10", "program": "our DFT code", "energy_above_hull_meV_per_atom": 227, "magnetic_order": "none"}, "notes_on_the_results": {"notes": ["Charges from +2 to −2 were calculated, in a supercell of 140 atoms whose images lie 10.8 Å apart. There, at one mean-value k-point, away from Γ, VASP relaxed 15 defect structures with PBEsol, and then, with r²SCAN+rVV10, the best at each charge that the defect held. A relaxation stops, often at its first step in the second functional, once it is predicted to gain under 4 meV more in the first or 8 meV in the second, and that gain is counted. One that runs out of steps may have up to 50 meV left. The size correction (after Kumagai and Oba) uses a static permittivity of 5.1 to 5.4 by axis. Of three sites it is on the one that is lowest at a charge of 0, by 0.74 and 1.83 eV in PBEsol. Its other charges were started only there, and on another site its levels may differ. Of the seven sites that C has, only three were calculated.", "Aligned by the mean electrostatic potential, HSE06's valence-band top lies 0.40 eV below r²SCAN+rVV10's, and its conduction-band bottom 0.36 eV above r²SCAN+rVV10's, whose gap is 1.86 eV with the supercell's settings. Unless it is said below, a deep level stays put while those edges move, so its depth changes by that edge's shift.", "It isn't clear whether one of its orbitals shifts with a band edge from r²SCAN to HSE06, which leaves its acceptor level (between 2.19 and 2.63 eV above the valence-band top) unsettled.", "At a charge of 0, one H atom nearby moves 1.5 Å away from the site, and then has 1 N at 1.05 Å, while 2 other H atoms move 0.8 to 1.2 Å towards the site, and 4 atoms have between them formed 1 H–N bond of 1.05 Å and 1 C–N bond of 1.36 Å. At a charge of +1, with one unpaired electron and 55% of the atoms' spin on two C and one S, one H atom nearby moves 1.5 Å away from the site, and then has 1 N at 1.05 Å, while 2 other H atoms move 0.8 to 1.3 Å towards the site, and 4 atoms have between them formed 1 H–N bond of 1.05 Å and 1 C–N bond of 1.35 Å.", "At a charge of −2 it or the atoms near it can rearrange, but the best such structure that was found misses being stable by 0.44 eV where it comes nearest: one H atom nearby moves 2.1 Å, into the empty site, and then has 1 C at 1.10 Å, and 3 atoms have between them formed 1 C–H bond of 1.10 Å and 1 C–N bond of 1.45 Å.", "By these energies the crystal can't form from H₂ and N₂ at 1000 K and 1 bar (−0.71 eV for H and −1.03 eV for N), so, of the growths that its competing phases allow, the one that needs the least of those gases is taken, whether or not it is the best. These energies put the crystal 227 meV per atom above its competing phases of other formulas, so it is taken as level with them, which narrows the chemical potentials' range or fixes them.", "At a charge of +1 the defect can capture an electron from the conduction-band bottom, which frees 2.15 eV. The atoms then move, by 2.4 amu^½ Å in mass-weighted distance, and give 0.37 eV to phonons, so the emission peaks at 1.79 eV. Of that relaxation, 0.18 eV is the correction for the cell's size, mostly for the ions' polarisation beyond it. The motion and its forces are only those within the cell. By the forces that set off that motion, the phonons' mean energy is 115 meV, and so the Huang–Rhys factor is 3.2. That makes the band 0.48 eV wide at half its height in the cold, and 0.49 eV at 300 K. The two states' parabolas cross 2.2 eV up, which is the classical barrier to capture without light. Any error in HSE06's gap passes into these energies. Stiff modes rule the phonons' mean energy, and far softer ones the atoms' motion, so that Huang–Rhys factor can't be trusted. The electron is taken from its band's edge, though by this method it first traps itself in this crystal, by perhaps 0.39 eV, which would lower the zero-phonon line by as much. In our tests in GaN, this method's emission peaks were 0.15 to 0.9 eV too low.", "These further numbers aren't settled. A state at a charge of −1 isn't counted, since a carrier is too loosely held for this method to be trusted on its energy. If it is counted, then by r²SCAN+rVV10's own states, at +2, +1, 0, −1 and −2, (0/−1) lies 0.08 eV below the conduction-band bottom. A carrier in a wide orbital is counted from its band edge there, and moves with it from r²SCAN to HSE06. The energy of so spread an electron depends on the cell. At its one k-point, the perfect crystal's lowest empty level lies 0.04 eV above the conduction-band bottom.", "With the Fermi level at the valence-band top, the formation energy is 1.27 eV at a charge of +2. By these runs that charge is never stable, and in a larger cell the defect may not keep it.", "No growth is in equilibrium with so unstable a crystal. Its own atoms' chemical potentials are on average 0.23 eV higher than those that are used, and one element's may be many times that, which would shift the formation energies, but not the levels.", "Only the nearest neighbours are listed, so longer bonds may be left out. HSE06 often makes so wide a gap too narrow, by a few tenths of an eV or, in the widest, by over 2 eV, so levels may lie further from one edge or both than is given, and one just inside the true gap may be missed. The edges' error also passes into the formation energies of charged states, and of those with a shallow or localised carrier.", "The remaining notes are on the crystal's structure and ground state.", "In our tests on crystals of molecules, so narrow a gap in r²SCAN+rVV10 was typically 25 to 40% narrower than HSE06's, which may itself be too narrow."], "on_the_method": {"known_error": "This sort of defect wasn't checked systematically, but donors' levels deeper than 0.1 eV were 0.4 eV from measured ones on average, and anion vacancies' 0.6 eV; formation energies were 0.5 eV off for Schottky and Frenkel pairs, nearly all in halides, and a like calculation of neutral oxygen vacancies was 0.8 eV off."}}, "run_times": {"this_property": ["Our DFT code, r²SCAN single point, 2 runs (70 atoms): 8 s (12 k-points) and 15 s (40 k-points) on 16 vCPUs (AMD EPYC).", "Our DFT code, r²SCAN single point with band energies, 3 runs (70 atoms): from 13 s (12 k-points, bands at 17 k-points) to 38 s (12 k-points, bands at 52 k-points) on 16 vCPUs (AMD EPYC), summing to 68 s.", "Our DFT code, HSE06 single point with band energies (70 atoms, 8 k-points, bands at 1 k-point): 3.1 min on 32 vCPUs (Intel Xeon).", "Our DFT code, r²SCAN DFPT Γ-point phonons, permittivity and Born charges with their ground state (70 atoms, 24 k-points, further k-points of its own for the field's response): 5.0 min on 16 vCPUs (AMD EPYC).", "pydefect, finite-size charge corrections, 16 runs: 2 to 4 s each on 4 vCPUs, summing to 41 s.", "Its runs, timed or not, include those on the perfect crystal, and any on an element, but not those behind its hull of competing phases."]}}